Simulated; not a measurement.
{"formula": "Sr2Ti2SbAsOF2", "space_group": "I4mm", "property": "effective masses", "method": {"name": "r²SCAN without spin–orbit coupling or phonons, as the bare bands' conductivity masses, averaged over each edge's carriers at 300 K", "program": "The DFT code and BoltzTraP2 26.3.1", "known_error": "We have no test on magnets, whose masses depend strongly on the functional."}, "notes": ["A carrier's mass is the harmonic mean over directions.", "The distance to the next band is the least at one k-point, among the states within 0.1 eV of the edge.", "Spin–orbit coupling on its heavy atoms can change the masses markedly.", "The moments are held in their order, which a real crystal may have lost at 300 K. Another order, even of nearly the same energy, can halve or double a heavy mass.", "Values are capped at 50 mₑ. A heavier mass is only rough, and the interpolation's noise can make it far too light.", "The magnetic cell is 4 times as large as the crystal's primitive cell. That folds the bands, so the next band can be the same one, brought from another wavevector.", "The remaining notes are on the crystal's structure and ground state.", "r²SCAN can choose the wrong magnetic order, or give one to a crystal that really has none."], "caution": "Some of these results are doubtful; see the notes after them.", "structure": {"cell": {"a": 4.087, "c": 20.195}, "sites": [["Sr", "2a", 0, 0, 0], ["Sr", "2a", 0, 0, 0.3612], ["Ti", "4b", 0, 0.5, 0.1655], ["Sb", "2a", 0, 0, 0.766], ["As", "2a", 0, 0, 0.5784], ["O", "2a", 0, 0, 0.1615], ["F", "4b", 0, 0.5, 0.4287]], "relaxed_in": "r²SCAN", "starting_structure": "a calculated one from the Open Quantum Materials Database"}, "values": {"electron_mass_mₑ": 0.6, "electron_masses_by_direction_mₑ": {"in the ab plane": 0.4, "along c": "over 50"}, "electron_density_of_states_mass_mₑ": 1.0, "effective_density_of_conduction_states_at_300_K_per_cm3": 2.5e+19, "distance_to_the_next_conduction_band_of_its_spin_eV": 0.29, "hole_mass_mₑ": 0.42, "hole_masses_by_direction_mₑ": {"in the ab plane": 0.28, "along c": 46}, "hole_density_of_states_mass_mₑ": 1.6, "effective_density_of_valence_states_at_300_K_per_cm3": 5.2e+19, "distance_to_the_next_valence_band_of_its_spin_eV": 0.05}, "ground_state": {"method": "r²SCAN", "program": "dft", "energy_above_hull_meV_per_atom": 0, "magnetic_order": "antiferromagnetic"}, "notes_on_the_results": {"notes": ["Electrons: 0.40 mₑ in the ab plane and 150 along c, with a harmonic mean of 0.60. Their density-of-states mass, with all bands and valleys, is 1.01 mₑ. At the edge's own wavevector, the next band of its spin lies 0.35 eV higher. Among the states within 0.1 eV of the edge, that vertical distance falls to about 0.29 eV.", "The gap of these bands, 0.11 eV, is well under HSE06's, 0.33, but HSE06 can overstate the gaps of such compounds, so either may be the nearer.", "The real crystal may be a metal, without these band edges.", "The remaining notes are on the crystal's structure and ground state.", "In its magnetic order, a distortion shifts atoms by up to 0.03 Å, which is averaged out in the structure that is given.", "The ground state's band edges weren't searched for again with spin–orbit coupling, so its gap with that may be too wide.", "Without a U, the gap in r²SCAN of a compound with moments on an open d shell can be several times too narrow."]}, "run_times": {"this_property": ["r²SCAN single point with band energies, 6 runs (36 atoms, 98 k-points, spin-polarised): from 88 s (bands at 33 k-points) to 12 min (bands at 320 k-points) on 16 vCPUs (AMD EPYC), summing to 46 min.", "BoltzTraP2, band interpolation and Boltzmann transport (36 atoms, 14 bands, 747 irreducible k-points): 30 s on 4 vCPUs (AMD EPYC).", "Together these used 12 vCPU-hours."]}}